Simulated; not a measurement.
{"formula": "Sr2EuUO6", "space_group": "P2_1/c", "property": "relaxed structure and formation energy", "method": {"name": "r²SCAN", "program": "dft", "known_error": "On compounds of Pa to Cm in our tests, with or without rVV10, it missed over 50 measured formation enthalpies by 0.07 to 0.08 eV per atom and 147 volumes by 2.2% on average. Its competing phases and elements may have used any of our builds. Put on one zero, their energies agreed within 0.13 meV per atom in nine of ten, but about one magnetic run in fifty ended in another state."}, "notes": ["A learned potential took the relaxation's first steps, and DFT finished it. No distortion of lower symmetry was looked for, except any that an order of spins or orbitals brings, so the crystal may be unstable against one.", "The values with spin–orbit coupling rest on a further run, with no atom moved and the spins started along c. All the others leave it out. With Pa to Cm we haven't tested the coupling's effect on the formation energy against measurement, and it can differ much between functionals and between programs.", "The hull is built from a list of measured and predicted phases of these elements, in the same method. Most of those were relaxed by a learned potential and then loosely by DFT, which in a few left the potential's cell as it was.", "In our tests the cohesive energies of Th to Cm missed by up to 1 eV per atom.", "A label such as O1 counts that element's sites, in the structure's order.", "Our list of phases has no other structure of this formula, so none was compared.", "r²SCAN can make the volume of a compound of divalent Eu 5% too small. It also binds trivalent Eu too weakly, by about 0.6 eV for each Eu atom beyond its usual error, in our test against measurement.", "A partly filled 5f shell has several states in r²SCAN, and a calculation can end in one that is up to 0.1 eV per atom above the lowest, with another gap and another ranking of the magnetic orders.", "The moments on uranium are the spins alone, without the orbital moment, which opposes the spin and is usually as large or larger. The real moments on uranium, and their order, may be quite different, or they may vanish.", "Uranium has no stable isotope, so this crystal is radioactive.", "r²SCAN can give a metal moments that are too large, or that the real one lacks, and can choose the wrong order."], "caution": "Some of these results are doubtful; see the notes after them.", "structure": {"cell": {"a": 5.993, "b": 6.157, "c": 10.448, "beta": 125}, "sites": [["Sr", "4e", 0.2344, 0.0478, 0.7477], ["Eu", "2a", 0, 0, 0], ["U", "2d", 0.5, 0, 0.5], ["O", "4e", 0.1621, 0.1884, 0.4476], ["O", "4e", 0.2487, 0.7166, 0.4354], ["O", "4e", 0.3733, 0.0484, 0.2645]], "relaxed_in": "r²SCAN", "before_relaxation": {"source": "a guess, made by putting other elements into another crystal's structure, and relaxing or resizing it with learned potentials", "space_group": "P2_1/c", "cell": {"a": 5.982, "b": 6.152, "c": 10.423, "beta": 124.9}, "sites": [["Sr", "4e", 0.2344, 0.048, 0.7481], ["Eu", "2a", 0, 0, 0], ["U", "2d", 0.5, 0, 0.5], ["O", "4e", 0.1597, 0.1909, 0.4474], ["O", "4e", 0.2483, 0.7154, 0.4375], ["O", "4e", 0.3702, 0.0457, 0.2629]]}}, "values": {"formation_energy_eV_per_atom": -3.395, "energy_above_hull_meV_per_atom": 0, "cohesive_energy_eV_per_atom": 6.22, "band_gap_eV": 0.0, "states_at_fermi_level_per_eV_per_atom": 1.04, "unenhanced_sommerfeld_coefficient_mJ_per_K2_per_mol_of_atoms": 2.46, "density_g_per_cm3": 6.95, "volume_Å3_per_atom": 15.79, "magnetic_order": "antiferromagnetic", "kind_of_order_is_decided_in_this_method": false, "net_moment_μB_per_formula_unit": 0.0, "formation_energy_with_spin_orbit_eV_per_atom": -3.422, "band_gap_with_spin_orbit_eV": 0.0, "states_at_fermi_level_with_spin_orbit_per_eV_per_atom": 1.05, "dimensions_of_bonding": 3, "is_polar": false, "nearest_neighbours_Å": {"U–O": 2.12, "Eu–O": 2.35, "Sr–O": 2.5}, "neighbours": {"Sr": "8 O at 2.50 to 3.14 Å [1 more O at 3.62 Å]", "Eu": "6 O (2 at 2.35 and 4 at 2.37 Å) [EuO₆ octahedron, angles 86 to 94°]", "U": "6 O (2 at 2.12, 2 at 2.14 and 2 at 2.15 Å) [UO₆ octahedron]", "O1": "1 U at 2.12 Å, 1 Eu at 2.35 Å and 3 Sr (1 at 2.52, 1 at 2.87 and 1 at 3.03 Å)", "O2": "1 U at 2.15 Å, 1 Eu at 2.37 Å and 3 Sr (1 at 2.51, 1 at 2.79 and 1 at 3.14 Å)", "O3": "1 U at 2.14 Å, 1 Eu at 2.37 Å and 2 Sr at 2.50 and 2.60 Å"}, "shortest_distances_of_other_pairs_Å": {"Sr–Eu": 3.5, "Sr–U": 3.52}, "lowest_mixture_of_other_formulas": [{"formula": "Sr3UO6", "space_group": "R-3", "share_of_atoms": 0.667, "formation_energy_eV_per_atom": -3.353, "structure_is_by_analogy": true}, {"formula": "Eu3UO6", "space_group": "R-3", "share_of_atoms": 0.333, "formation_energy_eV_per_atom": -3.474, "structure_is_by_analogy": true}], "energy_above_that_mixture_meV_per_atom": -2}, "notes_on_the_results": {"notes": ["The states at the Fermi level are averaged over about 0.1 eV. Its bands overlap so little that this average may be what gives it most of them, so they and the Sommerfeld coefficient are only rough.", "Through its 8 O, Sr shares faces with 1 Eu and 1 U, edges with 4 Sr, 2 Eu and 2 U, and corners with 6 Sr, 1 Eu and 1 U. Through its 6 O, Eu shares faces with 2 Sr, edges with 4 Sr, and corners with 2 Sr and 6 U. Through its 6 O, U shares faces with 2 Sr, edges with 4 Sr, and corners with 2 Sr and 6 Eu.", "The formation energy is relative to fcc Sr (ferromagnetic in r²SCAN, unlike the real metal; the moments lower that metal by about 8 meV per Sr atom), distorted bcc Eu (antiferromagnetic in r²SCAN), α-U and O₂ molecules.", "The Sr₃UO₆ in the mixture lies 6 meV per atom below a measured form, which is in space group P2_1/c (COD 2001752).", "The relaxed crystal is itself among the listed phases, one built by analogy with a form of Sr₂CaUO₆.", "Its Eu has a moment of about 6 μB, which marks it as trivalent, or nearly so. The real trivalent ion has no moment in its ground state, since its orbital moment, which is left out here, cancels its spin. r²SCAN also puts its one empty majority-spin 4f level at or just above the Fermi level, which closes any real gap or makes it far too narrow.", "The magnetic order is undecided, since the lowest states are too close to rank with confidence.", "Any gap is under 0.05 eV, as the valence and conduction bands touch or nearly do. r²SCAN puts europium's filled 4f states too high, which often closes a gap. In that functional the crystal's electrons nearly fill whole bands, so the real one may well be a semiconductor. r²SCAN puts the filled 5f levels of uranium too high and the empty ones too low, which can close a gap. Such salts are usually insulators, so the real crystal may well have a gap."]}, "run_times": {"relaxation_and_ground_state": ["The learned potential PET-OMat, first guess at the structure, which DFT may not use (20 atoms): 11 s on 4 vCPUs (AMD EPYC).", "r²SCAN single point (20 atoms, 36 k-points, spin-polarised): 30 s on 4 vCPUs (AMD EPYC).", "r²SCAN single point, 28 runs (spin-polarised): from 13 s (20 atoms, 72 k-points, light settings) to 3.5 min (40 atoms, 144 k-points) on 16 vCPUs, summing to 23 min.", "r²SCAN relaxation (20 atoms, 120 k-points, spin-polarised, 6 steps): 8.2 min on 16 vCPUs (Intel Xeon).", "r²SCAN single point with band energies (40 atoms, 144 k-points, bands at 135 k-points, spin-polarised): 8.3 min on 16 vCPUs (Intel Xeon).", "r²SCAN single point with density of states (40 atoms, 36 k-points, 288-point k-mesh for the density of states, spin-polarised): 2.1 min on 16 vCPUs (AMD EPYC).", "r²SCAN+SOC single point with density of states (40 atoms, 36 k-points, 288-point k-mesh for the density of states): 9.0 min on 16 vCPUs (Intel Xeon).", "Together these used 14 vCPU-hours."]}}